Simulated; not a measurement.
{"formula": "Ca2Zn3Sn6", "space_group": "Cmcm", "property": "Bader charges", "method": {"name": "r²SCAN, with Bader's analysis of the density", "program": "our DFT code", "known_error": "In our tests on over 100 crystals, our DFT code's and VASP's mean charges of an element differed by 0.01 e in the median, and by about 0.3 e at most, in perchlorates, where our DFT code's match a calculation with all the electrons."}, "notes": ["Sites are numbered by element in the order of the structure's list, and are given only where an element's atoms differ by 0.05 e or more.", "A Bader charge is not an oxidation state: in a salt it's usually smaller, and in an alloy it also counts how the atoms share the space.", "Our own script averages the atoms' charges, and gives any maximum of the density on a bond between two like atoms of a non-metal or metalloid to those atoms.", "Electrons between the atoms, as in an electride, count as an atom's unless the density has a maximum there.", "The values leave out spin–orbit coupling.", "The remaining notes are on the crystal's structure and ground state.", "r²SCAN puts grey tin, the reference for Sn, about 0.1 eV per atom too far below white tin, the metal (against the real difference in Mehl et al., arXiv:2010.07168). So a metal's formation energy can be about 0.1 eV too high for each Sn atom, as our fit to measured intermetallics also finds, with a wide scatter. That changes its energy above the hull only where elemental Sn is a competing phase."], "values": {"mean_charges_e": {"Ca": 1.39, "Zn": -0.13, "Sn": -0.4}, "charges_of_unlike_sites_e": {"Zn1": -0.18, "Zn2": -0.11, "Sn1": -0.82, "Sn2": -0.75, "Sn3": -0.2}, "mean_basin_volumes_Å3": {"Ca": 15.2, "Zn": 18.9, "Sn": 30.5}}, "structure": {"cell": {"a": 6.361, "b": 26.757, "c": 6.358}, "sites": [["Ca", "4c", 0, 0.0955, 0.25], ["Ca", "4c", 0, 0.4028, 0.25], ["Zn", "4c", 0, 0.8511, 0.25], ["Zn", "8e", 0.2817, 0, 0], ["Sn", "4c", 0, 0.5683, 0.25], ["Sn", "4c", 0, 0.9488, 0.25], ["Sn", "16h", 0.2294, 0.3037, 0.5209]], "relaxed_in": "r²SCAN", "starting_structure": "a calculated one from the Materials Project"}, "ground_state": {"method": "r²SCAN", "program": "our DFT code", "energy_above_hull_meV_per_atom": 35, "magnetic_order": "none"}, "run_times": {"this_property": ["Our DFT code, r²SCAN single point with Bader charges (22 atoms, 160 k-points): 30 s on 16 vCPUs (AMD EPYC)."]}}